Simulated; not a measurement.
{"formula": "SrCaMgSbAs", "space_group": "Cmc2_1", "property": "point defect", "of": {"defect": "Ni on Mg's site"}, "method": {"name": "r²SCAN+rVV10 supercell at one k-point, searched from several starting structures in PBEsol, corrected for its size, and set against HSE06's band edges", "program": "VASP 6.6.1, with our DFT code for the band edges and the permittivity, and pydefect 0.10.1 for the correction", "known_error": "Twenty-nine levels of Ti to Cu, nearly all in tetrahedral semiconductors, were 0.2 eV from measured ones on average, but both in gaps of over 3.5 eV were 0.8 too high; formation energies were 0.5 eV off for Schottky and Frenkel pairs, nearly all in halides, and a like calculation of neutral oxygen vacancies was 0.8 eV off."}, "notes": ["Charges from +4 to −2 were calculated, in a supercell of 50 atoms whose images lie 11.7 Å apart. There, at one mean-value k-point, away from Γ, VASP relaxed 32 defect structures with PBEsol, and then, with r²SCAN+rVV10, the best at each charge that the defect held. A relaxation stops, often at its first step in the second functional, once it is predicted to gain under 4 meV more in the first or 8 meV in the second, and that gain is counted. One that runs out of steps may have up to 50 meV left. The size correction (after Kumagai and Oba) uses a static permittivity of 13.5 to 15.1 by axis.", "Where Ni has a partly filled d or f shell, its levels are less sure, since r²SCAN misplaces such a shell.", "The remaining notes are on the crystal's structure and ground state.", "The gap in r²SCAN+rVV10 is typically 20 to 30% too narrow, by our tests.", "With spin–orbit coupling a gap in r²SCAN+rVV10 is usually too narrow, so it needn't be nearer the real one than the gap without."], "caution": "Some of these results are doubtful; see the notes after them.", "values": {"host_band_gap_eV": 1.56, "stable_charges": [1, 0, -1], "transition_levels": [{"charges": "+1/0", "above_valence_band_eV": 0.05, "below_conduction_band_eV": 1.51}, {"charges": "0/-1", "above_valence_band_eV": 0.81, "below_conduction_band_eV": 0.75}], "formation_energy_with_fermi_level_at_valence_band_top_eV": {"+3": 2.02, "+2": 1.51, "+1": 1.25, "0": 1.3, "-1": 2.11, "-2": 3.74}, "formation_energy_with_fermi_level_in_mid_gap_eV": 1.3, "growth_for_these_energies": {"favours_the_defect": "most", "chemical_potentials_from_elements_at_0_K_eV": {"Ni": 0.0, "Mg": -0.66}, "in_equilibrium_with": ["elemental Ni", "solid SrMg₂As₂ from the Materials Project", "solid Sr₂Ca₃Sb₄ (structure by analogy)", "solid SrCaMgAs₂ (structure by analogy)"]}, "unpaired_electrons": {"+1": 3, "0": 2, "-1": 1}, "capture_of_a_carrier": {"charge_before": -1, "captures": "hole", "zero_phonon_line_eV": 0.81, "relaxation_energy_eV": 0.16, "mean_phonon_energy_meV": null, "huang_rhys_factor": null, "classical_barrier_to_nonradiative_capture_eV": null, "emission_peak_if_radiative_eV": 0.65, "emission_width_at_300_K_eV": 0.22}}, "structure": {"cell": {"a": 4.494, "b": 17.094, "c": 7.605}, "sites": [["Sr", "4a", 0, 0.2106, 0], ["Ca", "4a", 0, 0.0344, 0.3557], ["Mg", "4a", 0, 0.4036, 0.1879], ["Sb", "4a", 0, 0.4348, 0.5639], ["As", "4a", 0, 0.1676, 0.5975]], "relaxed_in": "r²SCAN+rVV10", "starting_structure": "a calculated one from the Open Quantum Materials Database"}, "ground_state": {"method": "r²SCAN+rVV10", "program": "our DFT code", "energy_above_hull_meV_per_atom": 0, "magnetic_order": "none"}, "notes_on_the_results": {"notes": ["Aligned by the mean electrostatic potential, HSE06's valence-band top lies 0.20 eV below r²SCAN+rVV10's, and its conduction-band bottom 0.08 eV above r²SCAN+rVV10's, whose gap is 1.29 eV with the supercell's settings. These values leave out spin–orbit coupling, which narrows the ground state's gap by 0.14 eV. Unless it is said below, a deep level stays put while those edges move, so its depth changes by that edge's shift.", "At a charge of 0, with two unpaired electrons and 78% of the atoms' spin on one Ni, it has 2 As at 2.48 Å and 2 Sb at 2.78 Å, where Mg had 2 As at 2.65 Å and 2 Sb at 2.91 Å. At a charge of −1, with one unpaired electron and 92% of the atoms' spin on one Ni, it has 2 As at 2.52 to 2.55 Å and 2 Sb at 2.79 to 2.84 Å, where Mg had 2 As at 2.65 Å and 2 Sb at 2.91 Å. At a charge of +1, with three unpaired electrons and 60% of the atoms' spin on one Ni, it has 2 As at 2.44 Å and 2 Sb at 2.69 to 2.72 Å, where Mg had 2 As at 2.65 Å and 2 Sb at 2.91 Å.", "At a charge of −1 the defect can capture a hole from the valence-band top, which frees 0.81 eV. The atoms then move, by 1.9 amu^½ Å in mass-weighted distance, and give 0.16 eV to phonons, so the emission peaks at 0.65 eV. Of that relaxation, 0.09 eV is the correction for the cell's size, mostly for the ions' polarisation beyond it. The motion and its forces are only those within the cell. They relax too little within the cell for the phonons' energy to be told from noise, but by a classical estimate the band is 0.22 eV wide at half its height at 300 K. As it came, that energy is 22 meV, for a Huang–Rhys factor of 7.4, which is only for information. The two states' parabolas cross 0.66 eV up, which is the classical barrier to capture without light. Any error in HSE06's gap passes into these energies. This isn't the light of a transition within Ni's own d or f shells, which wasn't calculated. With so little relaxation the barrier can't be told from noise either. In our tests in GaN, this method's emission peaks were 0.15 to 0.9 eV too low.", "These numbers aren't settled, and are only for information. With the Fermi level at the valence-band top, the formation energy came out at 2.56 eV at a charge of +4.", "At a charge of +3 and +2, where it isn't stable, the last carriers may be the band's own, which only so small a cell holds near the defect. The level (+1/0) lies inside r²SCAN's own valence band, and would leave the gap if it moved with that edge to HSE06's. The level (+1/0) lies so near the valence-band top that the charge +1 may not be stable. An electron that might trap itself beside it wasn't sought. Only the nearest neighbours are listed, so longer bonds may be left out."]}, "run_times": {"this_property": ["Our DFT code, r²SCAN single point, 2 runs (10 atoms): 16 s (45 k-points) and 40 s (160 k-points) on 4 vCPUs (Intel Xeon).", "Our DFT code, r²SCAN single point with band energies, 2 runs (10 atoms, 45 k-points): 20 s (bands at 8 k-points) and 54 s (bands at 62 k-points) on 4 vCPUs (Intel Xeon).", "Our DFT code, HSE06 single point with band energies (10 atoms, 48 k-points, bands at 1 k-point): 2.4 min on 16 vCPUs (Intel Xeon).", "Our DFT code, r²SCAN single point with band energies (10 atoms, 80 k-points, bands at 4 k-points): 21 s on 4 vCPUs (Intel Xeon).", "Our DFT code, r²SCAN DFPT Γ-point phonons, permittivity and Born charges with their ground state (10 atoms, 80 k-points, further k-points of its own for the field's response): 56 s on 16 vCPUs (AMD EPYC).", "pydefect, finite-size charge corrections, 40 runs: 2 to 4 s each on 4 vCPUs, summing to 93 s.", "Its runs, timed or not, include those on the perfect crystal, and any on an element, but not those behind its hull of competing phases."]}}